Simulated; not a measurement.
{"formula": "YVO4", "space_group": "P4/nbm", "property": "relaxed structure and formation energy", "method": {"name": "r²SCAN", "program": "dft", "known_error": "On oxides and halides in our tests, it missed measured formation enthalpies by 0.07 eV per atom and volumes by 1% on average. Its competing phases and elements may have used any of our builds. Put on one zero, their energies agreed within 0.13 meV per atom in nine of ten, but about one magnetic run in fifty ended in another state."}, "notes": ["A learned potential took the relaxation's first steps, and DFT finished it. No distortion of lower symmetry was looked for, except any that an order of spins or orbitals brings, so the crystal may be unstable against one.", "The hull is built from a list of measured and predicted phases of these elements, in the same method. Most of those were relaxed by a learned potential and then loosely by DFT, which in a few left the potential's cell as it was.", "In our tests the cohesive energies of 22 transition metals missed by 0.4 eV per atom on average, and a compound carries its elements' errors in proportion.", "The formation energy is relative to hcp Y (ferromagnetic in r²SCAN, unlike the real metal; the moments lower that metal by about 40 meV per Y atom), bcc V and O₂ molecules.", "In our tests on thirteen oxides of pentavalent V, the gap in r²SCAN was from 13% narrower than the measured one to 30% wider, and more often wider."], "structure": {"origin_choice": 2, "cell": {"a": 5.442, "c": 4.735}, "sites": [["Y", "2a", 0.25, 0.25, 0], ["V", "2d", 0.75, 0.25, 0.5], ["O", "8m", 0.0795, 0.9205, 0.2618]], "relaxed_in": "r²SCAN", "before_relaxation": {"source": "a calculated one from the Open Quantum Materials Database", "space_group": "P2/c", "cell": {"a": 4.942, "b": 5.343, "c": 5.204, "beta": 97.68}, "sites": [["Y", "2e", 0, 0.2449, 0.25], ["V", "2f", 0.5, 0.6884, 0.25], ["O", "4g", 0.2596, 0.0957, 0.614], ["O", "4g", 0.2704, 0.432, 0.9862]]}}, "values": {"formation_energy_eV_per_atom": -3.217, "energy_above_hull_meV_per_atom": 77, "cohesive_energy_eV_per_atom": 6.58, "band_gap_eV": 2.63, "gap_is_direct": true, "least_direct_gap_eV": 2.63, "density_g_per_cm3": 4.83, "volume_Å3_per_atom": 11.68, "magnetic_order": "none", "dimensions_of_bonding": 3, "is_polar": false, "nearest_neighbours_Å": {"V–O": 1.73, "Y–O": 2.37}, "neighbours": {"Y": "8 O at 2.37 Å [YO₈ square antiprism]", "V": "4 O at 1.73 Å [VO₄ tetrahedron, angles 99 to 115°]", "O": "1 V at 1.73 Å and 2 Y at 2.37 Å"}, "shortest_distances_of_other_pairs_Å": {"Y–V": 3.61, "Y–Y": 3.85, "V–V": 3.85}, "lowest_mixture_of_other_formulas": [{"formula": "Y5V2O12", "space_group": "C2/m", "share_of_atoms": 0.633, "formation_energy_eV_per_atom": -3.516, "structure_is_from": "Alexandria"}, {"formula": "V2O5", "space_group": "P4/n", "share_of_atoms": 0.35, "formation_energy_eV_per_atom": -2.478, "structure_is_from": "our own calculations"}, {"formula": "O2", "space_group": "C2/m", "share_of_atoms": 0.017, "formation_energy_eV_per_atom": -0.028, "structure_is_from": "the Materials Project"}], "energy_above_that_mixture_meV_per_atom": -123}, "measured": ["Measured on YVO4 (I41/amd): band gap 3.7 eV (phosphor host, Eu activated).", "Measured on YVO4 (I41/amd): band gap 3.5 eV (host of activated phosphor).", "Measured on YVO4 (zircon type, I41/amd): density 4.25 g/cm³ (synthetic).", "Measured on YVO4 (I41/amd): density 4.22 g/cm³ (298 K).", "Measured on YVO4 (I41/amd): optical gap 4.0 eV (absorption edge, approximate).", "Measured on YVO4 (I41/amd): volume 13.28 Å³/atom (diffraction)."], "notes_on_the_results": {"notes": ["The crystal's relaxation began in space group P2/c with 12 atoms in the primitive cell, and ended within 0.03 Å of the higher symmetry of space group P4/nbm.", "Through its 8 O, Y shares edges with 4 Y, and corners with 8 V. Through its 4 O, V shares corners with 8 Y.", "The crystal lies 77 meV per atom above another structure of this formula, a measured one (COD 9009764) in space group I4_1/amd. That structure has a formation energy of −3.294 eV per atom and 13.3 Å³ per atom, and is listed with 12 atoms in its primitive cell. On its own mesh of k-points, that structure's gap is 3.3 eV in r²SCAN.", "The V₂O₅ in the mixture lies 12 meV per atom below a measured form, which is in space group Pmmn (COD 2020756).", "No moments survive from a start with parallel spins.", "The band gap is direct, at Γ."]}, "run_times": {"relaxation_and_ground_state": ["The learned potential PET-OMat, first guess at the structure, which DFT may not use (12 atoms): 9 s on 4 vCPUs (AMD EPYC).", "r²SCAN single point, 2 runs (12 atoms): 9 s (250 k-points) and 11 s (72 k-points, spin-polarised) on 4 vCPUs (AMD EPYC).", "r²SCAN relaxation, 2 runs (12 atoms, 72 k-points): 14 s (5 steps) and 16 s (8 steps) on 4 vCPUs (AMD EPYC).", "r²SCAN single point with band energies, 2 runs (12 atoms, 72 k-points): 6 s (bands at 3 k-points) and 10 s (bands at 61 k-points) on 4 vCPUs (AMD EPYC).", "Together these used 5.0 vCPU-minutes."]}}